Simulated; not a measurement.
{"formula": "Ac2NpO6", "space_group": "Pnnm", "property": "Bader charges", "method": {"name": "r²SCAN+U (U = 1 eV on Np), with Bader's analysis of the density", "program": "our DFT code", "known_error": "In our tests on over 100 crystals, our DFT code's and VASP's mean charges of an element differed by 0.01 e in the median, and by about 0.3 e at most, in perchlorates, where our DFT code's match a calculation with all the electrons."}, "notes": ["Sites are numbered by element in the order of the structure's list, and are given only where an element's atoms differ by 0.05 e or more.", "A Bader charge is not an oxidation state: in a salt it's usually smaller, and in an alloy it also counts how the atoms share the space.", "Our own script averages the atoms' charges, and gives any maximum of the density on a bond between two like atoms of a non-metal or metalloid to those atoms.", "The values leave out spin–orbit coupling.", "The remaining notes are on the crystal's structure and ground state.", "The ground state's moments on neptunium are the spins alone, without the orbital moments that spin–orbit coupling brings. The real moments on neptunium, and their order, may be quite different, or they may vanish.", "With spin–orbit coupling a gap in r²SCAN+U is usually too narrow, so it needn't be nearer the real one than the gap without.", "r²SCAN+U can choose the wrong magnetic order, or give one to a crystal that really has none."], "caution": "The crystal's structure or ground state is in some doubt; see the notes after the results.", "values": {"mean_charges_e": {"Ac": 2.33, "Np": 2.79, "O": -1.24}, "charges_of_unlike_sites_e": {"O1": -1.18, "O2": -1.27}, "mean_basin_volumes_Å3": {"Ac": 24.4, "Np": 14.2, "O": 18.0}}, "structure": {"cell": {"a": 6.096, "b": 6.188, "c": 9.599}, "sites": [["Ac", "4e", 0, 0, 0.2841], ["Np", "2c", 0, 0.5, 0], ["O", "4g", 0.2875, 0.3408, 0], ["O", "8h", 0.1461, 0.689, 0.1561]], "relaxed_in": "r²SCAN+U (U = 1 eV on Np)", "starting_structure": "a calculated one from the Alexandria database"}, "ground_state": {"method": "r²SCAN+U", "program": "our DFT code", "energy_above_hull_meV_per_atom": 4, "magnetic_order": "ferromagnetic", "kind_of_order_is_decided_in_this_method": false}, "notes_on_the_results": {"notes": ["The basins leave out 6% of the cell, where the density is under 0.001 electrons per bohr³.", "The remaining notes are on the crystal's structure and ground state.", "The magnetic order is undecided, since the lowest states are too close to rank with confidence."]}, "run_times": {"this_property": ["Our DFT code, r²SCAN+U single point with Bader charges (18 atoms, 96 k-points, spin-polarised): 38 s on 16 vCPUs (AMD EPYC)."]}}